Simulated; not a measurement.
{"step": "HCHO* → CH2* + O*", "face": "Ir(111)", "about": "Part of a network of reactions for the thermal atomic layer deposition of Ir on itself. The slab was cut from the crystal at rev-vdW-DF2's lattice (a = 3.859 Å), and is 11.1 Å thick, with its lowest 67% of atoms held. In rev-vdW-DF2's tests of this slab with Cl, CO and an adatom, a finer k-mesh than the energies' moved an energy of adsorption by up to 0.02 eV (1.0%), a wider cell (where the site was the same) by 0.05 eV (2.3%), and more held layers by 0.06 eV (2.9%), where the percentages are of those energies' mean size.", "method": "Plane-wave PAW DFT in our DFT code. rev-vdW-DF2 made the structures and vibrations, from starts that learned potentials proposed, and r²SCAN+rVV10, optB88-vdW and RPBE are single points on those structures. optB88-vdW is close kin to rev-vdW-DF2, so their agreement shows little, and RPBE has no dispersion, so it binds large fragments too weakly. A star marks what is adsorbed. Each fragment is alone in its cell on a clean face, where a film that grows is crowded and rough. Energies are electronic, with no zero-point energy unless they say so. The slab is Ir96, with its lowest 64 atoms held, in a cell of 1.03 nm² by 27.5 Å, with a dipole correction. Its k-mesh is 2×2 shifted for structures and 3×3 shifted for energies, which are extrapolated from a Gaussian smearing of 0.2 eV. Each energy had a search for lower electronic states. rev-vdW-DF2's also tested for a magnet, and the other methods have spin only where it found one. Wavenumbers are with the slab held still, so by the reduced mass the stretch of a bond to one of its atoms is too low, by up to about half where that atom is much the lighter. Reactants and products are each at their lowest found, and apart, from runs that aren't among those timed here. Free molecules and solids were relaxed in rev-vdW-DF2 too, in cells and meshes of their own, and each method has one cutoff for them and the slab. Atoms count as bonded within 1.22 times the sum of their covalent radii plus 0.1 Å, and hollows of different stacking aren't told apart.", "search": "The learned potential PET-MAD began 18 scans and 40 guesses with the bonds half made, and refined the lowest, which it also tried at 24 other places. DFT tried 1 of the lowest paths, and a lower one may exist. Moves between sites and conformers are taken to be faster than the step. One calculator jumped between all these structures, which is the likely cause of any warning on its trajectory's energy.", "known_errors": ["Against 15 barriers of small molecules on Ru, Rh, Ir and NiAl, derived from measurements (three are those of functionals that match molecular beams, one of them RPBE), the mean absolute error was 0.41 eV (46% of the mean size) in rev-vdW-DF2, 0.50 (55%) in r²SCAN+rVV10, 0.35 (39%) in optB88-vdW and 0.16 (18%) in RPBE. On average rev-vdW-DF2 put the 7 from the gas 0.56 eV (77%) too low, the 5 splittings on the surface 0.29 eV (31%) too low and the 3 recombinations 0.28 eV (22%) too high. In rev-vdW-DF2, 29 differences between them of over 0.2 eV (0.87 on average) were 58% off, and 86% had the right sign. So rev-vdW-DF2 missed our pass mark (0.2 eV and 25%, with differences under 50% off and 85% right in sign). RPBE met it. Trends between faces are barely tested. No measured case had a halogen, a precursor or a large ligand, or was on Mo or a silicide.", "A random 162 steps were searched again on PET-MAD alone, about three times as hard and from another seed. In rev-vdW-DF2 its top was over 0.1 eV lower (about 14% of a typical barrier) in 24, and that much higher in 11. Only 10 of the lower ones were converged saddles that lead to the products, and those were at most 0.5 eV lower.", "As a test of the program alone, VASP made r²SCAN+rVV10 single points on the same structures for 1099 steps of smaller fragments without spin. Its barriers differed from our DFT code's by a mean 0.004 eV (0.6% of their mean size), and by at most 0.03."], "outcome": "The top is a saddle that was converged on DFT's forces, with a negative curvature along its mode. DFT relaxations from its two sides gave the structures before and after it. Those could stop at 0.05 eV/Å, so either may be a shelf and no true minimum.", "top_above_the_reactants_eV": {"rev-vdW-DF2": 0.98, "r²SCAN+rVV10": 1.03, "optB88-vdW": 0.95, "RPBE": 0.98, "range": "0.08 eV, 8% of their mean size (0.08 eV without RPBE)"}, "top_above_the_free_molecule_eV": {"rev-vdW-DF2": -0.09, "r²SCAN+rVV10": -0.3, "optB88-vdW": -0.08, "RPBE": 0.71, "range": "1.01 eV, 342% of their mean size (0.22 eV without RPBE)", "signs": "differ, but only by RPBE's"}, "reaction_energy_eV": {"rev-vdW-DF2": -0.17, "r²SCAN+rVV10": -0.21, "optB88-vdW": -0.15, "RPBE": -0.14, "range": "0.07 eV, 42% of their mean size (0.06 eV without RPBE)", "signs": "agree"}, "rates": {"about": "By transition-state theory, at kT/h over the highest in free energy of the top and the two sides, with no tunnelling, diffusion or count of equivalent paths. Where two fragments meet, a constant is per site, and is to be multiplied by both coverages. The adsorbate's atoms vibrate harmonically on a rigid slab, with imaginary modes and those under 50 cm⁻¹ raised to that, which understates the entropy of what is loosely bound.", "°C": [200, 300, 400], "forward": {"rev-vdW-DF2_zero_point_change_to_the_top_eV": -0.09, "rev-vdW-DF2_prefactor_over_the_top_at_300_°C_per_s": "1.2e+13", "log10_rate_constant_per_s": {"rev-vdW-DF2": [3.4, 5.2, 6.4], "r²SCAN+rVV10": [2.9, 4.8, 6.1], "optB88-vdW": [3.8, 5.5, 6.7], "RPBE": [3.5, 5.2, 6.4], "range": [0.9, 0.7, 0.6], "range_without_RPBE": [0.9, 0.7, 0.6]}}, "backward": {"rev-vdW-DF2_zero_point_change_to_the_top_eV": -0.01, "rev-vdW-DF2_prefactor_over_the_top_at_300_°C_per_s": "8.2e+12", "log10_rate_constant_per_s": {"rev-vdW-DF2": [0.7, 2.9, 4.4], "r²SCAN+rVV10": [-0.3, 2.0, 3.7], "optB88-vdW": [1.3, 3.3, 4.8], "RPBE": [1.0, 3.1, 4.6], "range": [1.6, 1.3, 1.1], "range_without_RPBE": [1.6, 1.3, 1.1]}}, "from_the_gas": {"about": "Of an ideal gas that is trapped at every collision, and then either leaves or takes this step, on 15 sites a nm².", "collisions_per_site_and_s_at_10_Pa": [15000.0, 13000.0, 12000.0], "log10_chance_per_collision": {"rev-vdW-DF2": [-3.5, -3.6, -3.6], "r²SCAN+rVV10": [-1.4, -1.8, -2.1], "optB88-vdW": [-3.7, -3.7, -3.7], "RPBE": [-12.2, -10.7, -9.7], "range": [10.8, 8.9, 7.6], "range_without_RPBE": [2.3, 1.9, 1.6]}}}, "in_rev-vdW-DF2": {"apart": {"HCHO*": "C to 1 Ir; O to 2 Ir", "CH2*": "C to 2 Ir", "O*": "O to 3 Ir"}, "along_the_path": {"before": {"eV_against_the_top_on_the_structures_mesh": -0.93, "parting_C1–O4_Å": 1.42, "bonded": "C to 1 Ir; O to 2 Ir"}, "top": {"eV_against_the_top_on_the_structures_mesh": 0.0, "parting_C1–O4_Å": 2.16, "bonded": "C to 1 Ir; O to 2 Ir"}, "after": {"eV_against_the_top_on_the_structures_mesh": -0.58, "parting_C1–O4_Å": 3.29, "bonded": "C to 1 Ir; O to 3 Ir"}}, "at_the_top": {"bonds_to_the_slab_Å": {"C1–Ir(s)": [1.92], "O4–Ir(s)": [2.04, 2.04]}, "own_bonds_Å": {"C1–H2": 1.1, "C1–H3": 1.1}, "bader_charge_e": -0.67, "bader_charges_e": {"C1": -0.08, "H2": 0.08, "H3": 0.08, "O4": -0.74}, "work_function_eV": {"clean": 5.75, "with_it": 5.41}, "d_band_centre_of_the_bonded_atoms_when_clean_eV": -2.13, "largest_move_of_a_slab_atom_Å": 0.18, "wavenumbers_cm-1": "359i 184 188 306 489 528 650 755 944 1349 2986 3086", "structure_Å": "C1 0.00 0.00 2.02; H2 -0.54 -0.75 2.60; H3 0.38 0.85 2.60; O4 -1.82 1.05 1.53; Ir(s) 0.49 -0.29 0.18; Ir(s) -2.29 -0.26 0.05; Ir(s) -0.92 2.12 0.05"}}, "notes": ["No barrier was sought between the gas and its adsorbed state."], "run_times": ["a search for a fragment's poses with the learned potential PET-MAD (100 atoms): 155 s on 16 vCPUs (AMD EPYC).", "a search for a step's saddles with the learned potential PET-MAD (100 atoms): 662 s on 16 vCPUs (AMD EPYC).", "rev-vdW-DF2 search for a saddle and its ends in our DFT code, with the learned potential PET-MAD choosing the steps (100 atoms): 387 s on 16 vCPUs (AMD EPYC).", "rev-vdW-DF2 relaxation of a slab in our DFT code (96 atoms): 58 s on 16 vCPUs (AMD EPYC).", "rev-vdW-DF2 single point on a slab in our DFT code, with a search for lower electronic states, 3 runs (96 to 100 atoms): 30 to 457 s each on 16 vCPUs (AMD EPYC).", "r²SCAN+rVV10 single point on a slab in our DFT code, with a search for lower electronic states, 2 runs (96 to 100 atoms): 206 to 219 s each on 16 vCPUs (AMD EPYC).", "optB88-vdW single point on a slab in our DFT code, with a search for lower electronic states, 2 runs (96 to 100 atoms): 52 to 70 s each on 16 vCPUs (AMD EPYC).", "RPBE single point on a slab in our DFT code, with a search for lower electronic states, 2 runs (96 to 100 atoms): 39 to 63 s each on 16 vCPUs (AMD EPYC).", "rev-vdW-DF2 force constants of an adsorbate by finite differences in our DFT code (100 atoms): 516 s on 16 vCPUs (AMD EPYC)."]}